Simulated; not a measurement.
{"formula": "TaAs2", "space_group": "C2/m", "property": "shifts of the vibrations at Γ with pressure", "method": {"name": "harmonic modes at Γ, from force constants by perturbation theory in r²SCAN, in cells with 2% less and more volume, with the shape and atoms relaxed", "program": "The DFT code, with our own scripts for the modes and their slopes", "known_error": "In our only test on a metal, Sb, the slope was nearly twice the measured one, while in 14 insulators without moments, half of 62 measured slopes, all under 10 cm⁻¹ per GPa, were met within 0.4."}, "notes": ["A Grüneisen parameter is −d ln ν/d ln V, and a slope is that times the frequency over the bulk modulus, both at zero pressure and 0 K.", "In our tests, two codes' Grüneisen parameters differed by up to 0.15 for lines above 170 cm⁻¹, and mostly by up to 0.4 for those from 90 to 150, and none under 90 was compared. For a line near 90 cm⁻¹ that pressure softens fast, they were −5.9 and −4.4.", "In our tests on 20 non-magnetic metals in r²SCAN, 1.5 times the k-points along each axis changed the highest line's Grüneisen parameter by 3% or less in 18, and by 10 and 14% in the other two.", "The cell's angles change too, so the axes' changes needn't add up to the volume's.", "The k-points can move a metal's low modes far: in our tests a denser mesh raised one by half in one metal, and made a large imaginary one real in another.", "The values leave out spin–orbit coupling."], "caution": "Some of these results are doubtful; see the notes after them.", "values": {"highest_mode_slope_cm-1_per_GPa": 3.6, "highest_mode_gruneisen_parameter": 1.84, "least_gruneisen_parameter_of_modes_from_50_cm-1": 0.4, "modes": [{"frequency_cm-1": 130, "symmetry": "Ag", "allowed_in": "Raman", "gruneisen_parameter": 0.4, "slope_cm-1_per_GPa": 0.4, "kinetic_energy_and_motion": "Ta 68%, As 32%"}, {"frequency_cm-1": 132, "symmetry": "Bg", "allowed_in": "Raman", "gruneisen_parameter": 1.1, "slope_cm-1_per_GPa": 1.0, "kinetic_energy_and_motion": "Ta 62%, As 38%"}, {"frequency_cm-1": 137, "symmetry": "Bu", "allowed_in": "infrared", "gruneisen_parameter": 1.2, "slope_cm-1_per_GPa": 1.1, "kinetic_energy_and_motion": "As 92%"}, {"frequency_cm-1": 148, "symmetry": "Au", "allowed_in": "infrared", "gruneisen_parameter": 1.6, "slope_cm-1_per_GPa": 1.7, "kinetic_energy_and_motion": "As 94%"}, {"frequency_cm-1": 166, "symmetry": "Ag", "allowed_in": "Raman", "gruneisen_parameter": 1.2, "slope_cm-1_per_GPa": 1.4, "kinetic_energy_and_motion": "Ta 69%, As 31%"}, {"frequency_cm-1": 172, "symmetry": "Bg", "allowed_in": "Raman", "gruneisen_parameter": 1.43, "slope_cm-1_per_GPa": 1.7, "kinetic_energy_and_motion": "As 87%"}, {"frequency_cm-1": 180, "symmetry": "Bg", "allowed_in": "Raman", "gruneisen_parameter": 1.53, "slope_cm-1_per_GPa": 1.9, "kinetic_energy_and_motion": "As 75%, Ta 25%"}, {"frequency_cm-1": 195, "symmetry": "Bu", "allowed_in": "infrared", "gruneisen_parameter": 1.09, "slope_cm-1_per_GPa": 1.5, "kinetic_energy_and_motion": "As 86%"}, {"frequency_cm-1": 203, "symmetry": "Ag", "allowed_in": "Raman", "gruneisen_parameter": 1.48, "slope_cm-1_per_GPa": 2.1, "kinetic_energy_and_motion": "As 64%, Ta 36%"}, {"frequency_cm-1": 205, "symmetry": "Au", "allowed_in": "infrared", "gruneisen_parameter": 1.52, "slope_cm-1_per_GPa": 2.2, "kinetic_energy_and_motion": "As 60%, Ta 40%"}, {"frequency_cm-1": 221, "symmetry": "Ag", "allowed_in": "Raman", "gruneisen_parameter": 1.38, "slope_cm-1_per_GPa": 2.1, "kinetic_energy_and_motion": "As 95%"}, {"frequency_cm-1": 235, "symmetry": "Bu", "allowed_in": "infrared", "gruneisen_parameter": 1.75, "slope_cm-1_per_GPa": 2.9, "kinetic_energy_and_motion": "As 70%, Ta 30%"}, {"frequency_cm-1": 255, "symmetry": "Ag", "allowed_in": "Raman", "gruneisen_parameter": 1.47, "slope_cm-1_per_GPa": 2.6, "kinetic_energy_and_motion": "As 86%"}, {"frequency_cm-1": 256, "symmetry": "Bu", "allowed_in": "infrared", "gruneisen_parameter": 1.55, "slope_cm-1_per_GPa": 2.8, "kinetic_energy_and_motion": "As 62%, Ta 38%"}, {"frequency_cm-1": 275, "symmetry": "Ag", "allowed_in": "Raman", "gruneisen_parameter": 1.84, "slope_cm-1_per_GPa": 3.6, "kinetic_energy_and_motion": "As 93%; stretches As–As"}], "bulk_modulus_GPa": 142, "percent_change_of_axes_for_1_percent_of_volume": {"a": 0.28, "b": 0.42, "c": 0.32}}, "structure": {"cell": {"a": 9.365, "b": 3.417, "c": 7.799, "beta": 119.76}, "sites": [["Ta", "4i", 0.1574, 0, 0.1962], ["As", "4i", 0.1399, 0, 0.5279], ["As", "4i", 0.4055, 0, 0.1058]], "relaxed_in": "r²SCAN", "starting_structure": "a calculated one from the Materials Project"}, "measured": ["The measured highest Raman-active phonon that isn't an LO mode is 286 cm⁻¹, by Raman scattering, on a single crystal (Jin et al., arXiv:1703.02708, 2017).", "A measured frequency includes anharmonicity, which a harmonic one leaves out, and a mode that the measurement doesn't see can lie higher."], "ground_state": {"method": "r²SCAN", "program": "dft", "energy_above_hull_meV_per_atom": 0, "magnetic_order": "none"}, "notes_on_the_results": {"notes": ["If it's really a metal, free electrons largely hide the infrared lines.", "A separate calculation of its harmonic spectrum, by frozen waves, found no imaginary mode at its own wavevectors."]}, "run_times": {"this_property": ["r²SCAN relaxation in a fixed cell, 7 runs (6 atoms, 810 k-points): from 11 s (2 steps) to 30 s (3 steps) on 16 vCPUs, summing to 2.4 min.", "r²SCAN DFPT Γ-point phonons with their ground state, 3 runs (6 atoms, 810 k-points): 17 to 23 min each on 16 vCPUs (Intel Xeon), summing to 60 min.", "Together these used 17 vCPU-hours."]}}